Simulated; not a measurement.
{"formula": "Sr2PdZn2", "space_group": "C2/m", "property": "optical response and colour of a metal", "method": {"name": "r²SCAN", "program": "dft", "known_error": "In our tests on 21 metals, its reflectance near 633 nm missed the measured one by 4 percentage points in the median, but by 19 to 28 in copper, TiN and AuAl₂, and in an earlier test by 38 in VN."}, "notes": ["The spectrum is that of independent particles, without local fields or spin–orbit coupling. The free electrons' damping isn't calculated, but taken as 0.1 eV. The transitions between bands are smeared by 0.1 eV, and their lifetimes, which would smooth peaks and dips, are left out.", "A reflectance is a flat surface's at normal incidence, and the colour is that of its mirror reflection in daylight. They and ε are means over polarisations. The film is free-standing and has that mean ε, and the sunlight is AM1.5G. The sphere is far smaller than the wavelength, and a value for a range is a mean over photon energy. The dip is the lowest clear local minimum from 390 to 750 nm, and its place is only rough.", "The lowest plasmon is taken as the first energy at which ε₁ rises through zero with an ε₂ under 2, or under 5 if that zero is sharp. The strongest peak of energy loss can lie far higher. Over 8 eV ε₁ often grazes zero, so the plasmon can be many eV wide, and another zero could have counted. Its energy hasn't been tested against measurement."], "structure": {"cell": {"a": 11.403, "b": 4.429, "c": 11.43, "beta": 115.15}, "sites": [["Sr", "4i", 0.0005, 0, 0.3392], ["Sr", "4i", 0.1956, 0, 0.1199], ["Pd", "4i", 0.2936, 0, 0.6654], ["Zn", "4i", 0.315, 0, 0.4446], ["Zn", "4i", 0.4953, 0, 0.1148]], "relaxed_in": "r²SCAN", "starting_structure": "a calculated one from the Alexandria database"}, "values": {"unscreened_plasma_energy_of_free_electrons_eV": 3.42, "least_unscreened_plasma_energy_over_polarisations_eV": 2.85, "polarisation_of_plasmon_and_onset": "in the direction in which the crystal conducts best", "lowest_plasmon_eV": 10.39, "interband_onset_eV": null, "reflectance_percent": {"450 nm": 56, "550 nm": 60, "633 nm": 61, "650 nm": 62}, "permittivity_at_633_nm": {"ε1": -7.4, "ε2": 11}, "dip_in_reflectance": {"wavelength_nm": 600, "reflectance_percent": 58}, "interband_ε2": {"0.5 eV": 70, "0.75 eV": 45, "1 eV": 35, "1.25 eV": 25, "1.5 eV": 16, "2 eV": 10, "3 eV": 5.6, "5 eV": 2.9}, "plasmonic_quality_−ε1/ε2_at_633_nm": 0.69, "colour_CIELAB": {"L*": 82, "a*": -3, "b*": 3, "C*": 4}, "sunlight_absorbed_by_an_opaque_piece_percent": 35, "daylight_through_a_10_nm_film_percent": 37, "width_of_hyperbolic_range_eV": 0.0, "absorption_of_a_small_sphere_in_water_um2_per_um3": {"400 to 700 nm": 32, "700 to 1350 nm": 5.8}, "mean_interband_ε2_from_800_to_2500_nm": 35}, "ground_state": {"method": "r²SCAN", "program": "dft", "energy_above_hull_meV_per_atom": 8, "magnetic_order": "none"}, "notes_on_the_results": {"notes": ["The free electrons' plasma energy is 3.42 eV (4.0 along b, 3.3 at 11° from c and 2.8 at 14° from a). The plasmon is given for light polarised in the direction in which the crystal conducts best. That polarisation's ε₁ first rises through zero at 5.32 eV, but with an ε₂ of 2.4 that is too damped to count as a plasmon. With such a loss a zero counts only if its width is under a fifth of its energy, and this one's width is 2.50 eV. The lowest zero that is sharp, or has little loss, is the plasmon at 10.39 eV.", "For light polarised in the direction in which the crystal conducts best, the ε₂ of the transitions between bands is already over 1 at 0.3 eV, the lowest energy that is looked at, so no onset is given. A clear window, in which it stays under 1 just above the plasmon, is looked for only where the plasmon lies under 5 eV.", "At 633 nm, by axis, ε is −11 + 12i at 55° from c, −8.0 + 9.9i along b and −3.8 + 10i at 30° from a. Depending on the polarisation, the reflectance runs from 52 to 67%, a contrast of 15 points.", "The absorption of a small sphere of it in water has no strong, clear peak between 0.5 and 5 eV, but rises to 104 μm² per μm³ by 5 eV. The sphere's plasmon needs ε₁ near −3.5 and a small ε₂.", "From 6.28 eV to 6.78 eV, ε₁ is negative for one polarisation and positive for another, and that is the widest of several such stretches. But to count as hyperbolic it has to be larger in size than ε₂ in both, and no such range is 0.05 eV wide. Within that stretch it comes nearest at 6.56 eV, where ε is −0.25 + 1.9i at 3° from c and 0.32 + 2.1i along b."]}, "run_times": {"this_property": ["r²SCAN single point with independent-particle optics (10 atoms, 240 k-points, 120-point k-mesh for the optics, 166 bands, k·p interpolation between the k-points): 49 s on 16 vCPUs (AMD EPYC)."]}}